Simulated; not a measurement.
{"formula": "Ti2Pt2SnSi", "space_group": "Pm", "property": "point defect", "of": {"defect": "Si vacancy", "site": ["Si", "1a", 0.2455, 0, 0.243]}, "method": {"name": "r²SCAN supercell at one k-point, searched from several starting structures in PBEsol, corrected for its size, and set against HSE06's band edges", "program": "VASP 6.6.1, with our DFT code for the band edges and the permittivity, and pydefect 0.10.1 for the correction"}, "notes": ["The remaining notes are on the crystal's structure and ground state.", "In an intermetallic compound, boride, carbide or silicide of a transition metal, the gap in r²SCAN can be too wide as well as too narrow.", "With spin–orbit coupling a gap in r²SCAN is usually too narrow, so it needn't be nearer the real one than the gap without."], "caution": "Some of these results are doubtful; see the notes after them.", "values": {"host_band_gap_eV": 1.43, "stable_charges": [1, 0, -1, -2, -3, -4], "further_charges_may_be_stable": true, "transition_levels": [{"charges": "+1/0", "above_valence_band_eV": 0.37, "below_conduction_band_eV": 1.06}, {"charges": "0/-1", "above_valence_band_eV": 0.66, "below_conduction_band_eV": 0.77}, {"charges": "-1/-2", "above_valence_band_eV": 0.85, "below_conduction_band_eV": 0.59}, {"charges": "-2/-3", "above_valence_band_eV": 1.02, "below_conduction_band_eV": 0.42}, {"charges": "-3/-4", "above_valence_band_eV": 1.24, "below_conduction_band_eV": 0.2}], "formation_energy_with_fermi_level_at_valence_band_top_eV": {"+1": 2.73, "0": 3.1, "-1": 3.76, "-2": 4.61, "-3": 5.62, "-4": 6.86}, "formation_energy_with_fermi_level_in_mid_gap_eV": 3.04, "growth_for_these_energies": {"favours_the_defect": "most", "chemical_potentials_from_elements_at_0_K_eV": {"Si": -1.21}, "in_equilibrium_with": ["the phases into which the crystal would decompose, in its place", "solid TiPtSi from the Materials Project", "solid TiPt from the Materials Project"]}, "opposite_growth": {"chemical_potentials_from_elements_at_0_K_eV": {"Si": -0.4}, "in_equilibrium_with": ["the phases into which the crystal would decompose, in its place", "elemental Sn", "solid TiPtSi from the Materials Project", "solid TiPtSn from the Materials Project"], "adds_to_formation_energy_eV": 0.81}, "unpaired_electrons": {"+1": 1, "0": 2, "-1": null, "-2": null, "-3": 1, "-4": 0}, "capture_of_a_carrier": {"charge_before": 0, "captures": "electron", "zero_phonon_line_eV": 0.77, "relaxation_energy_eV": 0.11, "mean_phonon_energy_meV": 27, "huang_rhys_factor": 4.0, "classical_barrier_to_nonradiative_capture_eV": 1.04, "emission_peak_if_radiative_eV": 0.67, "emission_width_at_300_K_eV": 0.18}}, "structure": {"cell": {"a": 10.441, "b": 4.257, "c": 10.469, "beta": 109.44}, "sites": [["Ti", "1a", 0, 0, 0], ["Ti", "1a", 0.2426, 0, 0.7536], ["Ti", "1a", 0.4903, 0, 0.4848], ["Ti", "1a", 0.751, 0, 0.2467], ["Ti", "1b", 0.1201, 0.5, 0.3632], ["Ti", "1b", 0.3687, 0.5, 0.1199], ["Ti", "1b", 0.627, 0.5, 0.8765], ["Ti", "1b", 0.8658, 0.5, 0.6202], ["Pt", "1a", 0.239, 0, 0.9987], ["Pt", "1a", 0.4962, 0, 0.7466], ["Pt", "1a", 0.7326, 0, 0.4838], ["Pt", "1a", 0.9999, 0, 0.2391], ["Pt", "1b", 0.1178, 0.5, 0.6361], ["Pt", "1b", 0.3673, 0.5, 0.357], ["Pt", "1b", 0.635, 0.5, 0.1321], ["Pt", "1b", 0.882, 0.5, 0.8826], ["Sn", "1a", 0.4977, 0, -0.0001], ["Sn", "1a", 0.7478, 0, 0.7452], ["Sn", "1a", 0.9951, 0, 0.4955], ["Sn", "1b", 0.3669, 0.5, 0.6165], ["Si", "1a", 0.2455, 0, 0.243], ["Si", "1b", 0.1203, 0.5, 0.8757], ["Si", "1b", 0.619, 0.5, 0.3671], ["Si", "1b", 0.875, 0.5, 0.1223]], "relaxed_in": "r²SCAN", "starting_structure": "a calculated one from the Open Quantum Materials Database"}, "ground_state": {"method": "r²SCAN", "program": "our DFT code", "energy_above_hull_meV_per_atom": 27, "magnetic_order": "none"}, "notes_on_the_results": {"notes": ["Charges from +2 to −4 were calculated, in a supercell of 72 atoms whose images lie 10.4 Å apart. There, at one mean-value k-point, away from Γ, VASP relaxed 19 defect structures with PBEsol, and then, with r²SCAN, the best at each charge that the defect held. A relaxation stops, often at its first step in the second functional, once it is predicted to gain under 4 meV more in the first or 8 meV in the second, and that gain is counted. One that runs out of steps may have up to 50 meV left. The size correction (after Kumagai and Oba) uses a static permittivity of 23. Of three sites it is on the one that is lowest at a charge of 0, by 0.07 and 0.17 eV in PBEsol. Its other charges were started only there, and on another site its levels may differ. Of the four sites that Si has, only three were calculated.", "Aligned by the mean electrostatic potential, HSE06's valence-band top lies 0.21 eV below r²SCAN's, and its conduction-band bottom 0.22 eV above r²SCAN's, whose gap is 1.00 eV with the supercell's settings. These values leave out spin–orbit coupling, which narrows the ground state's gap by 0.12 eV. Unless it is said below, a deep level stays put while those edges move, so its depth changes by that edge's shift.", "It isn't clear whether one of its orbitals shifts with a band edge from r²SCAN to HSE06, which leaves its level (+2/+1) unsettled.", "At a charge of 0, with two unpaired electrons and 51% of the atoms' spin on three Ti, its 4 nearest Pt (at first 2.54 to 2.56 Å away) move about 0.05 Å outwards, and its 6 nearest Ti (at first 2.94 to 2.99 Å away) move by under 0.05 Å on average. At a charge of −1, with three unpaired electrons and 72% of the atoms' spin on six Ti, its 4 nearest Pt (at first 2.54 to 2.56 Å away) move about 0.1 Å outwards, and its 6 nearest Ti (at first 2.94 to 2.99 Å away) move by under 0.05 Å on average. At a charge of +1, with one unpaired electron and 67% of the atoms' spin on six Ti, its 4 nearest Pt (at first 2.54 to 2.56 Å away) move about 0.05 Å outwards, and its 6 nearest Ti (at first 2.94 to 2.99 Å away) move about 0.05 Å outwards. At a charge of +2, its 4 nearest Pt (at first 2.54 to 2.56 Å away) move about 0.05 Å outwards, and its 6 nearest Ti (at first 2.94 to 2.99 Å away) move about 0.05 Å outwards. At a charge of −2, with two unpaired electrons and 70% of the atoms' spin on five Ti, its 4 nearest Pt (at first 2.54 to 2.56 Å away) move about 0.1 Å outwards, and its 6 nearest Ti (at first 2.94 to 2.99 Å away) move about 0.05 Å inwards.", "These energies put the crystal 27 meV per atom above its competing phases of other formulas, which is within the functional's error, so it is taken as level with them, which narrows the chemical potentials' range or fixes them.", "At a charge of 0 the defect can capture an electron from the conduction-band bottom, which frees 0.77 eV. The atoms then move, by 1.5 amu^½ Å in mass-weighted distance, and give 0.11 eV to phonons, so the emission peaks at 0.67 eV. Of that relaxation, 0.02 eV is the correction for the cell's size, mostly for the ions' polarisation beyond it. The motion and its forces are only those within the cell. By the forces that set off that motion, the phonons' mean energy is 27 meV, and so the Huang–Rhys factor is 4.0. That makes the band 0.13 eV wide at half its height in the cold, and 0.18 eV at 300 K. The two states' parabolas cross 1.0 eV up, which is the classical barrier to capture without light. Any error in HSE06's gap passes into these energies. Stiff modes rule the phonons' mean energy, so the Huang–Rhys factor is a lower bound. In our tests in GaN, this method's emission peaks were 0.15 to 0.9 eV too low.", "The spin isn't settled, since with one unpaired electron the charge of −1 lies only about 0.02 eV higher than with three; and with no unpaired electrons the charge of −2 lies only about 0.02 eV higher than with two. This method has missed carriers that trap themselves on low-spin Co in its oxides, so it may miss one on Pt here, and a level near a band edge may in truth be deeper. That near the conduction-band bottom, and at so high a charge, (−3/−4) may not lie in the gap at all, given the error of the correction for the cell's size.", "The energy at a charge of +2 turns on whether one of its orbitals shifts with a band edge from r²SCAN to HSE06, so neither that nor its levels are settled. Whether a charge more positive than +1 is stable isn't known, since that turns on an energy that this method can't give.", "These numbers aren't settled, and are only for information. With the Fermi level at the valence-band top, the formation energy came out at 2.51 eV at a charge of +2. Counted from the valence-band top, the runs put the level (+2/+1) at 0.22 eV.", "The level (−3/−4) lies inside r²SCAN's own conduction band, and would leave the gap if it moved with that edge to HSE06's. The charges −1, −2 and −3 are stable by 0.11 eV at most, which is within this method's error, so they may not all be stable. Its structure at a charge of −3 and −4 isn't described here, and may differ by bonds that are broken or made. Each charge's spin was chosen at a k-point that splits degenerate levels, and in PBEsol unless another came close there, so a higher one may be the true one.", "The remaining notes are on the crystal's structure and ground state.", "The ground state's band edges weren't searched for again with spin–orbit coupling, so its gap with that may be too wide."], "on_the_method": {"known_error": "This sort of defect wasn't checked systematically, but donors' levels deeper than 0.1 eV were 0.4 eV from measured ones on average, and anion vacancies' 0.6 eV; formation energies were 0.5 eV off for Schottky and Frenkel pairs, nearly all in halides, and a like calculation of neutral oxygen vacancies was 0.8 eV off."}}, "run_times": {"this_property": ["Our DFT code, r²SCAN single point (24 atoms, 24 k-points): 27 s on 4 vCPUs (AMD EPYC).", "Our DFT code, HSE06 single point with band energies (24 atoms, 48 k-points, bands at 1 k-point): 5.6 min on 32 vCPUs (Intel Xeon).", "Our DFT code, r²SCAN single point with band energies (24 atoms, 48 k-points, bands at 4 k-points): 14 s on 16 vCPUs (AMD EPYC).", "Our DFT code, r²SCAN DFPT Γ-point phonons, permittivity and Born charges with their ground state (24 atoms, 60 k-points, further k-points of its own for the field's response): 6.5 min on 16 vCPUs (AMD EPYC).", "pydefect, finite-size charge corrections, 24 runs: 2 to 3 s each on 4 vCPUs, summing to 54 s.", "Its runs, timed or not, include those on the perfect crystal, and any on an element, but not those behind its hull of competing phases."]}}